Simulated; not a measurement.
{"formula": "Rb2PuBr4F2", "space_group": "C2/m", "property": "effective masses", "method": {"name": "r²SCAN+rVV10 without spin–orbit coupling or phonons, as the bare bands' conductivity masses, averaged over each edge's carriers at 300 K", "program": "The DFT code and BoltzTraP2 26.3.1", "known_error": "We have no test on magnets or on bands as narrow as its electrons', whose masses depend strongly on the functional, and whose real carriers often hop as small polarons."}, "notes": ["A carrier's mass is the harmonic mean over directions.", "The distance to the next band is the least at one k-point, among the states within 0.1 eV of the edge.", "A density-of-states mass is that of one band with both spins which would hold as many carriers.", "The moments are held in their order, which a real crystal may have lost at 300 K. Another order, even of nearly the same energy, can halve or double a heavy mass.", "Values are capped at 50 mₑ. A heavier mass is only rough, and the interpolation's noise can make it far too light.", "In reality an actinide's 5f bands are much changed by spin–orbit coupling and by correlation, which are left out, so the figures for any edge that is made of them are only a rough guide.", "Coordinates of k are in the reciprocal axes of the conventional cell.", "The remaining notes are on the crystal's structure and ground state.", "A partly filled 5f shell has several states in r²SCAN, and a calculation can end in one that is up to 0.1 eV per atom above the lowest, with another gap and another ranking of the magnetic orders.", "r²SCAN puts the filled 5f levels of plutonium too high and the empty ones too low, so the real gap may be much wider than r²SCAN's, as it was by 1.5 to 2 eV in our tests of three dioxides.", "r²SCAN+rVV10 can choose the wrong magnetic order, or give one to a crystal that really has none."], "caution": "Some of these results are doubtful; see the notes after them.", "structure": {"cell": {"a": 11.766, "b": 7.919, "c": 5.824, "beta": 101.33}, "sites": [["Rb", "4i", 0.3311, 0, 0.6753], ["Pu", "2a", 0, 0, 0], ["Br", "8j", 0.1042, 0.2601, 0.7931], ["F", "4i", 0.1413, 0, 0.2794]], "relaxed_in": "r²SCAN+rVV10", "starting_structure": "a calculated one from the Alexandria database"}, "values": {"electron_mass_mₑ": 21, "electron_masses_by_direction_mₑ": {"along b": 7.6, "at 10° from [10−1]": "over 50", "at 28° from [101]": "over 50"}, "electron_density_of_states_mass_mₑ": 13, "effective_density_of_conduction_states_at_300_K_per_cm3": 1.2e+21, "conduction_bottom_at": "zone-boundary point k = (0.5, 0.5, 0)", "distance_to_the_next_conduction_band_of_its_spin_eV": 0.05, "distance_to_the_conduction_bottom_of_the_other_spin_eV": 1.3, "hole_mass_mₑ": 1.4, "hole_masses_by_direction_mₑ": {"at 23° from [101]": 0.81, "at 15° from [10−1]": 2.0, "along b": 2.3}, "hole_density_of_states_mass_mₑ": 0.94, "effective_density_of_valence_states_at_300_K_per_cm3": 2.3e+19, "valence_top_at": "zone-boundary point k = (0, 0, 0.5)", "distance_to_the_next_valence_band_of_its_spin_eV": 0.14, "distance_to_the_valence_top_of_the_other_spin_eV": 0.38}, "ground_state": {"method": "r²SCAN+rVV10", "program": "dft", "energy_above_hull_meV_per_atom": 54, "magnetic_order": "ferromagnetic", "kind_of_order_is_decided_in_this_method": false}, "notes_on_the_results": {"notes": ["Electrons, whose edge lies at the zone-boundary point k = (0.5, 0.5, 0): 7.63 mₑ along b, 160 at 10° from [10−1] and 250 at 28° from [101], with a harmonic mean of 21.2. Their density-of-states mass, that of one band with both spins which would hold as many carriers as all their valleys do, is 13.3 mₑ. At the edge's own wavevector, the next band of its spin lies 0.20 eV higher. Among the states within 0.1 eV of the edge, that vertical distance falls to about 0.05 eV. The other spin's edge lies about 1.30 eV higher.", "The gap of these bands, 1.09 eV, is well under HSE06's, 2.14, so their edges may be other states than the real ones, or have other shapes.", "The remaining notes are on the crystal's structure and ground state.", "The ground state's moments on plutonium are the spins alone, without the orbital moments that spin–orbit coupling brings. The real moments on plutonium, and their order, may be quite different, or they may vanish.", "The magnetic order is undecided, since the lowest states are too close to rank with confidence.", "The gap depends on the order: in r²SCAN+rVV10 and on the same k-points, another state, with opposed spins and no net moment, has a gap that is 0.14 eV wider."]}, "run_times": {"this_property": ["r²SCAN+rVV10 single point with band energies, 5 runs (9 atoms, 196 k-points, spin-polarised): from 63 s (bands at 67 k-points) to 1.9 min (bands at 320 k-points) on 16 vCPUs (Intel Xeon), summing to 7.2 min.", "BoltzTraP2, band interpolation and Boltzmann transport (9 atoms, 7 bands, 490 irreducible k-points): 6 s on 4 vCPUs (Intel Xeon).", "Together these used 1.9 vCPU-hours."]}}